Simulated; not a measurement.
{"formula": "YPt3Si", "space_group": "I4mm", "property": "plasma frequency and Fermi velocity", "method": {"name": "r²SCAN", "program": "The DFT code and BoltzTraP2 26.3.1", "known_error": "In our tests on 28 metals, its plasma frequencies missed the measured ones by 13% in the median and were mostly too high, most of all in the magnets Fe and FeSn, at 1.7 and 2.6 times the measured."}, "notes": ["BoltzTraP2 interpolated the bands from 210 irreducible k-points. The sums over the Fermi surface are at 300 K, without spin–orbit coupling. The plasma frequency is Drude's, unscreened. All electrons are taken to have one mean free path λ, which isn't calculated. Correlations that make electrons heavier are left out."], "structure": {"cell": {"a": 4.004, "c": 10.972}, "sites": [["Y", "2a", 0, 0, 0], ["Pt", "2a", 0, 0, 0.4185], ["Pt", "4b", 0, 0.5, 0.2426], ["Si", "2a", 0, 0, 0.6248]], "relaxed_in": "r²SCAN", "starting_structure": "a calculated one from the Alexandria database"}, "values": {"plasma_frequency_eV": 3.94, "rms_fermi_velocity_1e5_m_per_s": 4.88, "resistivity_times_mean_free_path_1e-16_ohm_m2": 17.0, "lowest_plasma_frequency_eV": 3.91, "highest_plasma_frequency_eV": 4.01, "resistivity_times_mean_free_path_along_best_axis_1e-16_ohm_m2": 16.5, "resistivity_times_mean_free_path_along_worst_axis_1e-16_ohm_m2": 17.2}, "ground_state": {"method": "r²SCAN", "program": "dft", "energy_above_hull_meV_per_atom": 0, "magnetic_order": "none"}, "notes_on_the_results": {"notes": ["The plasma frequency is 3.91 eV in the ab plane and 4.01 along c, with a root mean square of 3.94. On their own k-mesh, these sums have 0.44 states per eV and atom at the Fermi level.", "The resistivity times λ is 17.2 × 10⁻¹⁶ Ω m² in the ab plane and 16.5 along c, with a harmonic mean of 17.0."]}, "run_times": {"this_property": ["r²SCAN single point with band energies, 3 runs (5 atoms, 512 k-points): from 15 s (bands at 89 k-points) to 21 s (bands at 320 k-points) on 4 vCPUs (AMD EPYC), summing to 57 s.", "BoltzTraP2, band interpolation and Boltzmann transport, 2 runs (5 atoms, 4 bands): 9 s (89 irreducible k-points) and 9 s (210 irreducible k-points) on 4 vCPUs (AMD EPYC).", "Together these used 5.0 vCPU-minutes."]}}